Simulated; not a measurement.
{"formula": "PdCu3", "space_group": "Pm-3m", "property": "relaxed structure and ground state", "method": {"name": "RPBE", "program": "dft", "in_general": "The crystal is relaxed with density functional theory in a plane-wave PAW code, using RPBE, a GGA functional, with spin. DFT starts from a learned potential's guess (PET-MAD or PET-OMat) where that lies near the starting structure, and from the starting structure too where the guess goes far. A few collinear magnetic orders are tried wherever a moment survives, and the relaxation keeps the starting symmetry unless such an order lowers it. All this is at 0 K, for perfectly ordered crystals, without zero-point energy, spin–orbit coupling, a Hubbard U or long-range dispersion forces."}, "values": {"volume_Å3_per_atom": 13.3, "density_g_per_cm3": 9.27, "formation_energy_eV_per_atom": -0.102, "band_gap_eV": 0.0, "magnetic_order": "none"}, "structure": {"cell": {"a": 3.761}, "sites": [["Pd", "1a", 0, 0, 0], ["Cu", "3c", 0, 0.5, 0.5]], "relaxed_in": "RPBE", "starting_structure": "a measured one from the Crystallography Open Database", "before_relaxation": {"space_group": "Pm-3m", "cell": {"a": 3.69}, "sites": [["Pd", "1a", 0, 0, 0], ["Cu", "3c", 0, 0.5, 0.5]]}}, "measured": ["Measured at an unlisted temperature: a = 3.690 Å (Wyckoff, The Structure of Crystals, second edition, 1931; COD 5910109). Cells that old were often given in kX units, and so may be 0.2% too short. The relaxed volume is 5.9% larger."], "notes_on_the_results": {"notes": ["Relaxed PdCu₃: space group Pm-3m, 4 atoms in the primitive cell, 13.30 Å³ per atom, 9.27 g/cm³", "Neighbours: Pd has 12 Cu at 2.66 Å [cuboctahedron]. Cu has 4 Pd at 2.66 Å and 8 Cu at 2.66 Å [cuboctahedron]. The shortest Pd–Pd distance is 3.76 Å.", "Formation energy: −0.102 eV per atom, from fcc Pd (space group Fm-3m, ferromagnetic in RPBE, unlike the real metal) and fcc Cu (space group Fm-3m).", "Magnetism: no moments. No lower state came from starting with parallel spins.", "Band gap (RPBE): none, so it is a metal. The density of states at the Fermi level, averaged over about 0.1 eV, is 0.43 per eV per atom."]}, "run_times": {"this_calculation": ["RPBE single point, 4 runs (4 atoms): from 3 s (686 k-points, light settings) to 4 s (686 k-points, spin-polarised, light settings) on 4 vCPUs (AMD EPYC), summing to 15 s.", "RPBE relaxation, 2 runs (4 atoms, 5 steps): 6 s (686 k-points) and 8 s (4,000 k-points) on 4 vCPUs (AMD EPYC).", "RPBE single point with band energies (4 atoms, 864 k-points, bands at 146 k-points): 4 s on 4 vCPUs (AMD EPYC).", "Together these used 2.2 vCPU-minutes."]}}